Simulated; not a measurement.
{"film": "amorphous Ga–Zn oxide (Ga:Zn = 1:1)", "defect": "one added H", "series": "Added H atoms in amorphous Ga–Zn oxide (Ga:Zn = 1:1), from site to site", "method": "Plane-wave PAW DFT in our DFT code, at the one k-point (¼, ¼, ¼) and at the film's own fixed lattice. r²SCAN found the structures, with the middle of a smooth cutoff at 330 eV in the searches and then at 540 eV. HSE06, DD-PBE0 and HISS are single points at those structures, at 510 eV. DD-PBE0 has 1/ε∞ = 0.306 of exact exchange, by the film's calculated ε∞, and HISS is a double range-separated hybrid. An even number of electrons was relaxed without spin, and then tested for a lower magnetic state in r²SCAN, but in the hybrids only at saddles with a narrow gap. \"HSE06, relaxed\" is no single point, but has each structure converged again in HSE06. At each charge DFT relaxed starting structures about the site, and for a full shell that stayed there a learned potential proposed more. The lowest form at the site was taken, which needn't be the lowest in the cell. Where hops were searched, it then settled, step by step, into any lower minimum that it reaches with its electrons kept, either over less than 0.2 eV or, if that minimum is no hop away, by a way no higher than its lowest hop. Values are for the settled form unless they say otherwise. H was searched throughout one sphere, of radius 3.5 Å about an O, so its forms lie at different places. At +1 it's a hydroxyl. At −1 it was searched as H⁻ on metal, and separately as a hydroxyl beside two electrons that metals trap within 4.2 Å of the H, and a level takes the lower of those in each method unless it says otherwise. That second search mostly began by drawing two metals together as the O between them made way. It had no learned potential, hops or settling, so how fast its form arises is unknown, and charge 0 wasn't started from it. A hop moves an O or H by over 1.5 Å to another site, or changes what an H is bonded to. It keeps any trapped electrons at every minimum and saddle on its way, and in r²SCAN has a barrier back of at least 0.15 eV. Its barrier is r²SCAN's highest saddle over the start, with no zero-point energy or correction for images. Where it has several, those within 0.1 eV of that one were tested too, and some lower ones, as where its prefactor is large. Its rate adds the waiting time over any of them that lengthens the wait by a quarter or more in some method. An untested one may still be the slowest. A rate is along that one way, and counts no time in any minimum but the start. A hop's end may fall further. A single hop may be undone, so these aren't the activation energies of diffusion. Climbing-image nudged elastic bands (NEBs) ran towards the likeliest neighbouring minima. A saddle was sought at each hump, and any that converged was relaxed down both sides, until saddles, or NEBs with no hump, joined the two ends, or a few rounds had run. The lowest hops found are given, with each sort of end in turn. Rates are from harmonic transition-state theory with quantum modes and no thermal expansion, times Skodje and Truhlar's tunnelling factor for a parabolic barrier. A prefactor is one saddle's rate divided by exp(−barrier/kT), so it includes the zero-point energy, which the barrier leaves out. Every method's rate has r²SCAN's prefactor, in which any other mode within 15 cm⁻¹ of zero counts as 15. The modes are the whole cell's, at the lower cutoff. Structures and charges are r²SCAN's. In, Ga and Zn count as bonded to O within 2.65, 2.35 and 2.5 Å, and to H within 2.45, 2.2 and 2.25. A bond to O is broken or made if it passes that by 0.15 Å on both sides. Coordinates are in Å from the O, the vacant site, the H or the middle of two H.", "film's_making": "The film is modelled by 8 cubic, periodic and stoichiometric cells of 162 atoms, with no surface and no hydrogen of their own. A learned potential cooled each from a melt, at 10 K/ps from 1,900 to 700 K, at no pressure. r²SCAN relaxed the cells to zero pressure, though a cube keeps a shear stress of about 1 GPa, and aged them: it put a vacancy (neutral, and +2) or a proton at each O, or a hydride beside each metal atom, relaxed, undid that and relaxed again, and kept any form that was over 0.04 eV lower with no O–O or metal–metal bond. A wider search can still find lower ones. A sputtered or ALD film isn't made so, and its structure may differ.", "known_errors": "At 34 sites r²SCAN's search was repeated with twice the effort and another seed. Of their 50 lowest barriers, 37 stayed within 0.05 eV. The rest moved by a median of 24%, and three several-fold, mostly as the defect began in another form. At the full cutoff and with opposite finite differences, 12 hops' r²SCAN prefactors moved by 0.08 of a decade (root mean square; 20%), but the harmonic approximation itself wasn't tested. Converged again in cells eight times as large, in r²SCAN at the lower cutoff, 61 barriers moved by 0.10 eV (root mean square; 12% of their mean), and most where the defect rearranges the film widely. Nine more had saddles whose filled level lay over r²SCAN's conduction edge or within 0.3 eV of it, and at least four of those ionised. Even with their electrons kept at the defect, the nine fell by 25% on average (17% in HSE06 at those structures), and two by over 75%. At the same structures, 31 r²SCAN barriers differed in VASP by 0.05 eV (root mean square; 6%). Against the RPA at the same structures, 36 barriers of defects with H were on average 12% lower in r²SCAN, and 7 to 8% in HSE06 and DD-PBE0, while HISS's scattered by 12%. For 24 of bare vacancies, the root mean square difference was 5% in HSE06 and DD-PBE0, 10% in r²SCAN and 14% in HISS. ", "lab_check": "We found no measurement of single hops in a film, or of H⁻'s, so only H⁺'s long-range diffusion was tested. For H⁺ in crystalline In₂O₃, HSE06's diffusivity at 450 °C was 6 times the measured one, within our bar of 30 times, but its activation energy was 44% (0.21 eV) too high, which misses our bar of 25%. In amorphous InGaZnO₄, HSE06's diffusivity (a geometric mean of eight cells) was off from four measured ones by a factor of 12 (from the logarithms' root mean square), within the bar of 30, being about 12 times too low at 100 °C and 19 times too high at 400. Its activation energy was 54% (0.44 eV) over the slope through those four, which misses the bar of 25%, and the other methods' were 46 to 68% over. The search was widened after the first comparison, in which HSE06 had a factor of 14 and 61%. The four are from one study, by way of a later paper's figure, of films rich in H whose ratio we took to be 1:1:1, and don't lie on one line: deuterium's slope up to 200 °C is 0.89 eV, and H's from 300 °C is 1.29. In crystalline ZnO, where we set no bar as measured slopes disagree, HSE06's diffusivity at 300 °C was about 85 times two measured ones, which traps may lower. Models of films' anneals and transistors' drift that were built on like calculations have missed their tests against measurements.", "cell": {"atoms": "Ga36 Zn36 O90", "side_Å": 12.71, "film's_density_g/cm³": 5.17}, "site": "cell 3, site 128, an O that was chosen at random, apart from its cell's others", "charges": [{"charge": "+1", "start": {"hydrogen_is": "a hydroxyl", "hydrogen": [{"nearest_O_Å": 0.973, "next_O_Å": 1.85, "between_those_O_Å": 2.53, "nearest_O's_metals": "Ga at 1.90 Å (5 O), Zn at 2.02 Å (4 O)", "Bader_charge_e": 0.6}]}, "search": "18 relaxations at neighbouring places, 23 NEBs and 31 saddles", "hops": [{"hop": "the proton moves to another O", "saddles_on_the_way": 1, "H_moves_Å": [1.45], "film's_change": {"furthest_move": "O by 0.38 Å"}, "saddle": {"its_unstable_mode_moves_most": "H", "hydrogen": [{"nearest_O_Å": 1.129, "next_O_Å": 1.32, "between_those_O_Å": 2.32, "nearest_O's_metals": "Zn at 1.94 Å (4 O), Zn at 1.99 Å (4 O), Ga at 2.03 Å (5 O)", "Bader_charge_e": 0.62}], "atoms_within_3.5_Å_of_the_moving_H_xyz": "H 0.00 0.00 0.00; O -0.58 0.26 -0.93; O 1.22 -0.26 0.44; Ga 0.97 -0.88 -1.56; Zn -0.63 2.19 -0.46; Ga 1.93 1.26 1.32; O 0.35 2.43 1.20; Zn 1.59 -2.14 0.97; Zn -1.86 -0.26 -2.30; O 1.60 -2.50 -0.99; O 0.02 -2.53 1.91; O -0.50 -1.85 -2.70; O 1.92 0.24 -2.70; O -2.00 -2.82 -0.37; O 0.79 2.76 -1.98; O 2.90 1.94 -0.16", "imaginary_wavenumber_cm⁻¹": 732}, "end": {"hydrogen_is": "a hydroxyl", "hydrogen": [{"nearest_O_Å": 0.97, "next_O_Å": 2.44, "between_those_O_Å": 2.58, "nearest_O's_metals": "Zn at 1.97 Å (4 O), Zn at 2.04 Å (4 O), Ga at 2.10 Å (5 O)", "Bader_charge_e": 0.6}]}, "end_over_the_start_eV": {"r²SCAN": 0.19, "HSE06": 0.21, "DD-PBE0": 0.23, "HISS": 0.27, "HSE06, relaxed": 0.21}, "barrier_eV": {"r²SCAN": 0.48, "HSE06": 0.5, "DD-PBE0": 0.53, "HISS": 0.6, "HSE06, relaxed": 0.51}, "barrier's_range_across_methods": {"eV": 0.12, "percent_of_their_mean": 22}, "zero-point_change_eV": -0.13, "rates": {"100 °C": {"prefactor_THz": 320.0, "log10_of_the_rate_per_second": {"r²SCAN": 8.0, "HSE06": 7.7, "DD-PBE0": 7.3, "HISS": 6.4, "HSE06, relaxed": 7.7}, "range_in_decades": 1.6, "H's_rate_over_D's": 3.8}, "250 °C": {"prefactor_THz": 100.0, "log10_of_the_rate_per_second": {"r²SCAN": 9.3, "HSE06": 9.2, "DD-PBE0": 8.9, "HISS": 8.2, "HSE06, relaxed": 9.1}, "range_in_decades": 1.1, "H's_rate_over_D's": 2.6}, "400 °C": {"prefactor_THz": 56.0, "log10_of_the_rate_per_second": {"r²SCAN": 10.1, "HSE06": 10.0, "DD-PBE0": 9.8, "HISS": 9.2, "HSE06, relaxed": 10.0}, "range_in_decades": 0.9, "H's_rate_over_D's": 2.2}}}, {"hop": "the proton moves to another O", "saddles_on_the_way": 1, "H_moves_Å": [1.53], "film's_change": {"furthest_move": "O by 0.48 Å", "bonds_broken": "1 Ga–O and 1 Zn–O"}, "saddle": {"its_unstable_mode_moves_most": "H", "hydrogen": [{"nearest_O_Å": 1.165, "next_O_Å": 1.34, "between_those_O_Å": 2.4, "nearest_O's_metals": "Ga at 1.95 Å (4 O), Zn at 1.99 Å (4 O), Zn at 2.02 Å (4 O)", "Bader_charge_e": 0.61}], "atoms_within_3.5_Å_of_the_moving_H_xyz": "H 0.00 0.00 0.00; O -0.29 -0.97 0.58; O 0.98 0.77 -0.47; Zn 1.64 -1.09 -0.03; Zn -0.38 0.03 2.30; Ga 0.66 0.33 -2.42; O -0.88 1.34 -2.14; O 1.40 -1.34 -1.99; Ga -1.62 -2.30 0.07; Ga 1.70 2.37 0.30; O 0.52 1.73 2.36; O -2.28 -1.70 -1.53; Zn -0.96 3.00 -1.30", "imaginary_wavenumber_cm⁻¹": 1001}, "end": {"hydrogen_is": "a hydroxyl", "hydrogen": [{"nearest_O_Å": 0.981, "next_O_Å": 2.33, "between_those_O_Å": 2.79, "nearest_O's_metals": "Ga at 2.01 Å (4 O), Zn at 2.07 Å (4 O), Zn at 2.08 Å (4 O)", "Bader_charge_e": 0.61}]}, "end_over_the_start_eV": {"r²SCAN": 0.63, "HSE06": 0.63, "DD-PBE0": 0.64, "HISS": 0.67, "HSE06, relaxed": 0.63}, "barrier_eV": {"r²SCAN": 0.95, "HSE06": 0.99, "DD-PBE0": 1.03, "HISS": 1.12, "HSE06, relaxed": 0.98}, "barrier's_range_across_methods": {"eV": 0.18, "percent_of_their_mean": 17}, "zero-point_change_eV": -0.13, "rates": {"100 °C": {"prefactor_THz": 1500.0, "log10_of_the_rate_per_second": {"r²SCAN": 2.4, "HSE06": 1.9, "DD-PBE0": 1.2, "HISS": 0.0, "HSE06, relaxed": 1.9}, "range_in_decades": 2.4, "H's_rate_over_D's": 4.9}, "250 °C": {"prefactor_THz": 410.0, "log10_of_the_rate_per_second": {"r²SCAN": 5.5, "HSE06": 5.1, "DD-PBE0": 4.7, "HISS": 3.8, "HSE06, relaxed": 5.1}, "range_in_decades": 1.7, "H's_rate_over_D's": 3.0}, "400 °C": {"prefactor_THz": 210.0, "log10_of_the_rate_per_second": {"r²SCAN": 7.2, "HSE06": 6.9, "DD-PBE0": 6.6, "HISS": 5.9, "HSE06, relaxed": 7.0}, "range_in_decades": 1.3, "H's_rate_over_D's": 2.4}}}, {"hop": "the proton moves to another O", "saddles_on_the_way": 2, "H_moves_Å": [3.49], "film's_change": {"furthest_move": "Zn by 0.63 Å", "move_over_0.5_Å": "1 Zn", "bonds_broken": "1 Ga–O and 2 Zn–O", "bonds_made": "1 Ga–O"}, "saddle": {"its_unstable_mode_moves_most": "H", "hydrogen": [{"nearest_O_Å": 1.171, "next_O_Å": 1.25, "between_those_O_Å": 2.35, "nearest_O's_metals": "Ga at 1.85 Å (4 O), Zn at 2.16 Å (4 O), Ga at 2.26 Å (6 O), Ga at 2.27 Å (5 O)", "Bader_charge_e": 0.61}], "atoms_within_3.5_Å_of_the_moving_H_xyz": "H 0.00 0.00 0.00; O 0.40 1.09 -0.16; O -0.83 -0.83 0.43; Ga -0.71 0.60 1.75; Ga -0.08 1.22 -1.95; Ga -1.61 -1.42 -1.34; O 0.89 -0.30 2.36; O 2.36 -0.95 -0.30; Zn 2.51 0.92 -0.55; O -0.60 -0.41 -2.63; Ga 1.92 -1.47 1.42; Zn -0.89 -2.76 1.03; O -2.20 1.78 1.35; O 0.24 2.32 2.22; O -3.14 -0.47 -0.93; Ga 1.02 3.12 0.65; O -1.70 2.12 -1.95; O 1.74 1.55 -2.42; O -0.96 -3.10 -0.92; Zn -3.22 1.24 -0.18", "imaginary_wavenumber_cm⁻¹": 688}, "end": {"hydrogen_is": "a hydroxyl", "hydrogen": [{"nearest_O_Å": 0.985, "next_O_Å": 1.77, "between_those_O_Å": 2.74, "nearest_O's_metals": "Ga at 1.89 Å (4 O), Ga at 2.10 Å (6 O), Ga at 2.17 Å (5 O)", "Bader_charge_e": 0.61}]}, "end_over_the_start_eV": {"r²SCAN": 0.71, "HSE06": 0.71, "DD-PBE0": 0.74, "HISS": 0.78, "HSE06, relaxed": 0.71}, "barrier_eV": {"r²SCAN": 1.01, "HSE06": 1.03, "DD-PBE0": 1.06, "HISS": 1.13, "HSE06, relaxed": 1.03}, "barrier's_range_across_methods": {"eV": 0.12, "percent_of_their_mean": 11}, "zero-point_change_eV": -0.13, "rates": {"100 °C": {"prefactor_THz": 660.0, "log10_of_the_rate_per_second": {"r²SCAN": 1.1, "HSE06": 0.9, "DD-PBE0": 0.5, "HISS": -0.5, "HSE06, relaxed": 1.0}, "range_in_decades": 1.6, "H's_rate_over_D's": 3.8}, "250 °C": {"prefactor_THz": 210.0, "log10_of_the_rate_per_second": {"r²SCAN": 4.5, "HSE06": 4.4, "DD-PBE0": 4.1, "HISS": 3.4, "HSE06, relaxed": 4.4}, "range_in_decades": 1.1, "H's_rate_over_D's": 2.6}, "400 °C": {"prefactor_THz": 110.0, "log10_of_the_rate_per_second": {"r²SCAN": 6.5, "HSE06": 6.4, "DD-PBE0": 6.1, "HISS": 5.6, "HSE06, relaxed": 6.4}, "range_in_decades": 0.9, "H's_rate_over_D's": 2.2}}}]}, {"charge": "−1", "start": {"hydrogen_is": "H on metal", "hydrogen": [{"nearest_O_Å": 2.666, "its_metals": "Zn at 1.65 Å (3 O), Zn at 1.79 Å (4 O)", "Bader_charge_e": -0.46}]}, "search": "22 relaxations at neighbouring places, 16 NEBs and 22 saddles", "ionising": "It can give electrons to the conduction band, as it becomes a hydroxyl. In r²SCAN the lowest such way found has its top 1.45 eV over the start. That is only an upper bound, and has no rate, since the band lies well over its true edge at this k-point.", "hops": [{"hop": "H moves among the metals", "saddles_on_the_way": 2, "H_moves_Å": [2.17], "film's_change": {"furthest_move": "O by 1.03 Å", "move_over_0.5_Å": "2 O and 1 Zn", "bonds_made": "1 Ga–O"}, "saddle": {"its_unstable_mode_moves_most": "H", "hydrogen": [{"nearest_O_Å": 2.448, "its_metals": "Zn at 1.57 Å (3 O)", "Bader_charge_e": -0.39}], "atoms_within_3.5_Å_of_the_moving_H_xyz": "H 0.00 0.00 0.00; Zn 1.12 0.87 -0.67; O -1.89 -1.53 0.32; Zn -1.71 0.93 -1.69; O -0.52 2.51 -1.07; O -0.14 1.95 2.05; O 1.72 0.20 -2.36; Ga -1.25 -2.17 1.91; O 2.42 2.05 0.27; Zn -0.62 0.46 3.10; Ga -0.67 3.06 0.69; Ga -3.19 -0.31 0.78; Zn 1.96 -1.47 2.22; O -1.51 -0.89 -2.84; Zn 1.74 1.93 2.17; Zn -1.83 -2.49 -1.38; O -0.01 -1.43 3.07; O 0.08 -3.11 -1.45; O -3.28 0.94 -0.55; Zn 0.34 -0.52 -3.42", "imaginary_wavenumber_cm⁻¹": 212}, "end": {"hydrogen_is": "H on metal", "hydrogen": [{"nearest_O_Å": 2.505, "its_metals": "Zn at 1.68 Å (4 O), Zn at 1.71 Å (3 O)", "Bader_charge_e": -0.41}]}, "end_over_the_start_eV": {"r²SCAN": 0.14, "HSE06": 0.14, "DD-PBE0": 0.15, "HISS": 0.15, "HSE06, relaxed": 0.14}, "barrier_eV": {"r²SCAN": 0.38, "HSE06": 0.4, "DD-PBE0": 0.42, "HISS": 0.43, "HSE06, relaxed": 0.4}, "barrier's_range_across_methods": {"eV": 0.05, "percent_of_their_mean": 12}, "zero-point_change_eV": -0.05, "other_saddles_that_slow_it": [{"over_r²SCAN's_highest_eV": {"r²SCAN": -0.17, "HSE06": -0.17, "DD-PBE0": -0.16, "HISS": -0.13}, "imaginary_wavenumber_cm⁻¹": 74, "zero-point_change_eV": -0.04, "prefactor_THz": {"100 °C": 13.0, "250 °C": 11.0, "400 °C": 10.0}}], "rates": {"100 °C": {"prefactor_THz": 51.0, "log10_of_the_rate_per_second": {"r²SCAN": 8.6, "HSE06": 8.3, "DD-PBE0": 8.1, "HISS": 7.9, "HSE06, relaxed": 8.3}, "range_in_decades": 0.7, "H's_rate_over_D's": 1.3}, "250 °C": {"prefactor_THz": 45.0, "log10_of_the_rate_per_second": {"r²SCAN": 10.0, "HSE06": 9.7, "DD-PBE0": 9.6, "HISS": 9.4, "HSE06, relaxed": 9.7}, "range_in_decades": 0.5, "H's_rate_over_D's": 1.2}, "400 °C": {"prefactor_THz": 43.0, "log10_of_the_rate_per_second": {"r²SCAN": 10.7, "HSE06": 10.5, "DD-PBE0": 10.4, "HISS": 10.3, "HSE06, relaxed": 10.5}, "range_in_decades": 0.4, "H's_rate_over_D's": 1.2}}, "notes": ["Its rates, and H's over D's (in r²SCAN), count the other saddle given too, while the barrier and the prefactor beside them are those of r²SCAN's highest alone. A height over it is from single points at both saddles, as the search left them, with spin tested only at a narrow gap. Relaxed HSE06 takes HSE06's."]}, {"hop": "H moves among the metals", "saddles_on_the_way": 2, "H_moves_Å": [3.68], "film's_change": {"furthest_move": "Zn by 1.34 Å", "move_over_0.5_Å": "1 Zn and 4 O", "bonds_broken": "1 Zn–O", "bonds_made": "2 Ga–O and 1 Zn–O"}, "saddle": {"its_unstable_mode_moves_most": "H", "hydrogen": [{"nearest_O_Å": 2.281, "its_metals": "Zn at 1.74 Å (4 O), Zn at 1.80 Å (4 O)", "Bader_charge_e": -0.46}], "atoms_within_3.5_Å_of_the_moving_H_xyz": "H 0.00 0.00 0.00; Zn 0.41 1.13 -1.26; Zn -1.77 -0.12 -0.29; O -1.46 0.77 1.58; O 1.89 -0.37 -1.28; Zn 0.49 1.57 1.67; Zn 0.69 -1.97 -1.15; O -1.32 -2.12 -0.33; O -1.43 0.95 -1.92; Ga 2.63 -0.14 0.42; O 1.12 2.53 0.05; O 1.87 0.24 2.07; O 1.02 -2.93 0.51; Ga -1.50 -0.37 3.02; O -0.75 -2.02 2.69; Ga -0.67 -3.18 1.19", "imaginary_wavenumber_cm⁻¹": 32}, "end": {"hydrogen_is": "H on metal", "hydrogen": [{"nearest_O_Å": 2.375, "its_metals": "Ga at 1.66 Å (4 O), Zn at 1.95 Å (4 O)", "Bader_charge_e": -0.46}]}, "end_over_the_start_eV": {"r²SCAN": 0.83, "HSE06": 0.85, "DD-PBE0": 0.87, "HISS": 0.94, "HSE06, relaxed": 0.85}, "barrier_eV": {"r²SCAN": 1.08, "HSE06": 1.07, "DD-PBE0": 1.09, "HISS": 1.16, "HSE06, relaxed": 1.07}, "barrier's_range_across_methods": {"eV": 0.09, "percent_of_their_mean": 8}, "zero-point_change_eV": -0.02, "rates": {"100 °C": {"prefactor_THz": 3.7, "log10_of_the_rate_per_second": {"r²SCAN": -2.0, "HSE06": -1.9, "DD-PBE0": -2.2, "HISS": -3.1, "HSE06, relaxed": -1.9}, "range_in_decades": 1.2, "H's_rate_over_D's": 1.0}, "250 °C": {"prefactor_THz": 3.6, "log10_of_the_rate_per_second": {"r²SCAN": 2.2, "HSE06": 2.2, "DD-PBE0": 2.0, "HISS": 1.3, "HSE06, relaxed": 2.2}, "range_in_decades": 0.9, "H's_rate_over_D's": 1.0}, "400 °C": {"prefactor_THz": 3.5, "log10_of_the_rate_per_second": {"r²SCAN": 4.5, "HSE06": 4.5, "DD-PBE0": 4.4, "HISS": 3.8, "HSE06, relaxed": 4.5}, "range_in_decades": 0.7, "H's_rate_over_D's": 1.0}}}]}], "note_on_the_runs": "A run of rough relaxations has up to four, with the time of all and the steps of the longest.", "run_times": ["rough r²SCAN relaxations of a search, in our DFT code, 11 runs (163 atoms): 180 to 627 s each on 4 vCPUs (AMD EPYC, Intel Xeon).", "rough r²SCAN bands, with their saddles and descents, in our DFT code, 39 runs (163 atoms): 214 to 5,863 s each on 4 vCPUs (AMD EPYC, Intel Xeon).", "r²SCAN saddle search and single point, in our DFT code, 6 runs (163 atoms): 176 to 258 s each on 8 vCPUs (AMD EPYC, Intel Xeon).", "single points in HSE06, DD-PBE0, HISS, with the search for lower states, in our DFT code, 10 runs (163 atoms): 40 to 55 s each on one H100.", "HSE06 saddle search and single point, in our DFT code, 5 runs (163 atoms): 25 to 40 s each on one H100.", "r²SCAN relaxation and single point, in our DFT code, 5 runs (163 atoms): 124 to 456 s each on 8 vCPUs (AMD EPYC, Intel Xeon).", "HSE06 relaxation and single point, in our DFT code, 5 runs (163 atoms): 21 to 35 s each on one H100.", "the whole cell's rough r²SCAN force constants, by finite differences, in our DFT code, 8 runs (163 atoms): 163 to 194 s each on one H100.", "single points in r²SCAN, HSE06, DD-PBE0, HISS, with the search for lower states, in our DFT code, 2 runs (163 atoms): 42 to 45 s each on one H100."]}